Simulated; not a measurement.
{"formula": "ZrNi15Ge4", "space_group": "P4/mmm", "property": "Bader charges", "method": {"name": "r²SCAN, with Bader's analysis of the density", "program": "our DFT code", "known_error": "In our tests on over 100 crystals, our DFT code's and VASP's mean charges of an element differed by 0.01 e in the median, and by about 0.3 e at most, in perchlorates, where our DFT code's match a calculation with all the electrons."}, "notes": ["Sites are numbered by element in the order of the structure's list, and are given only where an element's atoms differ by 0.05 e or more.", "A Bader charge is not an oxidation state: in a salt it's usually smaller, and in an alloy it also counts how the atoms share the space.", "Our own script averages the atoms' charges, and gives any maximum of the density on a bond between two like atoms of a non-metal or metalloid to those atoms.", "Electrons between the atoms, as in an electride, count as an atom's unless the density has a maximum there."], "values": {"mean_charges_e": {"Zr": 1.55, "Ni": -0.16, "Ge": 0.21}, "charges_of_unlike_sites_e": {"Ni1": -0.54, "Ni2": -0.08, "Ni3": -0.07, "Ni4": -0.06, "Ni5": -0.28, "Ni6": -0.08}, "mean_basin_volumes_Å3": {"Zr": 11.7, "Ni": 11.1, "Ge": 12.5}}, "structure": {"cell": {"a": 3.584, "c": 17.724}, "sites": [["Zr", "1a", 0, 0, 0], ["Ni", "1c", 0.5, 0.5, 0], ["Ni", "2e", 0, 0.5, 0.5], ["Ni", "2h", 0.5, 0.5, 0.2064], ["Ni", "2h", 0.5, 0.5, 0.4018], ["Ni", "4i", 0, 0.5, 0.1085], ["Ni", "4i", 0, 0.5, 0.3037], ["Ge", "2g", 0, 0, 0.2059], ["Ge", "2g", 0, 0, 0.4021]], "relaxed_in": "r²SCAN", "starting_structure": "a calculated one from the Alexandria database"}, "ground_state": {"method": "r²SCAN", "program": "our DFT code", "energy_above_hull_meV_per_atom": 18, "magnetic_order": "none"}, "run_times": {"this_property": ["Our DFT code, r²SCAN single point with Bader charges (20 atoms, 1,014 k-points, spin-polarised): 8.2 min on 16 vCPUs (Intel Xeon)."]}}